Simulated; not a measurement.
{"series": "on several surfaces: SiMe₃(OMe) binds at X–H and loses Me as CH₄", "what_changes": "the surface", "about": "These values are gathered from the members' own records, and the series may have further members that aren't given here. A pair of members is compared in the methods that have both. The methods disagree on it if two put it in opposite orders, each by more than any stated margin, and it's otherwise too close to tell if one is within that margin. Signs are counted likewise. A percentage is null where the mean size is within the margin. Agreement between methods doesn't show that they're right.", "quantities": [{"quantity": "the barrier from the lowest earlier minimum on the surface to the saddle, in eV", "methods_and_checks": ["Plane-wave PAW DFT on slabs in the DFT code, with no zero-point terms. A learned potential proposed the structures, r²SCAN+rVV10 converged them, and any other method is a single point on those. This sort of step missed our check against measurements. Against 4 measured apparent activation energies, of silanes with silica's OH and of water with Al–CH₃, with zero-point terms added, r²SCAN+rVV10 was off by 0.27 eV on average (31% of their mean size), and too low in 2. On the same structures the error was 0.26 eV (30%) in HSE06-D3(BJ), 0.28 eV (33%) in rev-vdW-DF2, 0.48 eV (56%) in RPBE. Of 5 differences over 0.3 eV between those cases, r²SCAN+rVV10 had the right sign in 3, and was off by 0.45 eV (55%) on average. One reference was measured in supercritical CO₂, and one is our slope through two measured rates. No barrier of a metal precursor, or on a nitride, was checked. As a rough test of energies, one molecule's ligand exchanges in r²SCAN+rVV10 released this share of a whole cycle's measured heat, which includes the film's condensation: 72% for Al₂O₃. RPBE has no dispersion term, so can put a state that dispersion binds, as it does a large adsorbed molecule, far too high. The methods' agreement is therefore also counted without it. A value “on a cluster” is a hybrid's on the slab, corrected to the named method on a cluster that is cut from it, and so isn't independent of that hybrid's."], "members": [{"member": "amorphous SiO₂ with 4.1 OH per nm²", "note": "Its own record lists a doubt. It lies at whichever site of one amorphous patch its own search chose, so a difference from another member can be that of their sites.", "r²SCAN+rVV10": 1.8, "CCSD(T) on a cluster": 2.09, "HSE06-D3(BJ)": 1.93, "rev-vdW-DF2": 1.69, "RPBE": 1.55, "ωB97M-V": 2.0}, {"member": "α-cristobalite SiO₂(101) with 4.9 single silanols per nm²", "r²SCAN+rVV10": 1.92, "CCSD(T) on a cluster": 2.16, "HSE06-D3(BJ)": 2.04, "rev-vdW-DF2": 1.91, "RPBE": 2.09, "ωB97M-V": 2.1}], "agreement": {"margin": 0.03, "all methods but CCSD(T) on a cluster and RPBE": {"on_each_member's_sign": {"agree": 2, "disagree": 0}, "on_each_pair's_order": {"agree": 1, "disagree": 0}}, "all methods": {"on_each_member's_sign": {"agree": 2, "disagree": 0}, "on_each_pair's_order": {"agree": 1, "disagree": 0}}, "HSE06-D3(BJ) against r²SCAN+rVV10": {"on_each_member's_sign": {"agree": 2, "disagree": 0}, "on_each_pair's_order": {"agree": 1, "disagree": 0}, "mean_difference": 0.125, "mean_absolute_difference_as_percent_of_the_mean_size": 6.7, "mean_absolute_difference_in_changes_between_members_as_percent_of_their_mean_size": 8.3}, "rev-vdW-DF2 against r²SCAN+rVV10": {"on_each_member's_sign": {"agree": 2, "disagree": 0}, "on_each_pair's_order": {"agree": 1, "disagree": 0}, "mean_difference": -0.06, "mean_absolute_difference_as_percent_of_the_mean_size": 3.2, "mean_absolute_difference_in_changes_between_members_as_percent_of_their_mean_size": 83.3}, "ωB97M-V against r²SCAN+rVV10": {"on_each_member's_sign": {"agree": 2, "disagree": 0}, "on_each_pair's_order": {"agree": 1, "disagree": 0}, "mean_difference": 0.19, "mean_absolute_difference_as_percent_of_the_mean_size": 10.2, "mean_absolute_difference_in_changes_between_members_as_percent_of_their_mean_size": 16.7}, "CCSD(T) on a cluster against r²SCAN+rVV10": {"on_each_member's_sign": {"agree": 2, "disagree": 0}, "on_each_pair's_order": {"agree": 1, "disagree": 0}, "mean_difference": 0.265, "mean_absolute_difference_as_percent_of_the_mean_size": 14.2, "mean_absolute_difference_in_changes_between_members_as_percent_of_their_mean_size": 41.7}, "RPBE against r²SCAN+rVV10": {"on_each_member's_sign": {"agree": 2, "disagree": 0}, "on_each_pair's_order": {"agree": 1, "disagree": 0}, "mean_difference": -0.04, "mean_absolute_difference_as_percent_of_the_mean_size": 11.3, "mean_absolute_difference_in_changes_between_members_as_percent_of_their_mean_size": 350.0}}}, {"quantity": "the largest rise on the whole way from the reactants to the products, any desorption included, in eV", "methods_and_checks": ["Plane-wave PAW DFT on slabs in the DFT code, with no zero-point terms. A learned potential proposed the structures, r²SCAN+rVV10 converged them, and any other method is a single point on those. This sort of step missed our check against measurements. Against 4 measured apparent activation energies, of silanes with silica's OH and of water with Al–CH₃, with zero-point terms added, r²SCAN+rVV10 was off by 0.27 eV on average (31% of their mean size), and too low in 2. On the same structures the error was 0.26 eV (30%) in HSE06-D3(BJ), 0.28 eV (33%) in rev-vdW-DF2, 0.48 eV (56%) in RPBE. Of 5 differences over 0.3 eV between those cases, r²SCAN+rVV10 had the right sign in 3, and was off by 0.45 eV (55%) on average. One reference was measured in supercritical CO₂, and one is our slope through two measured rates. No barrier of a metal precursor, or on a nitride, was checked. As a rough test of energies, one molecule's ligand exchanges in r²SCAN+rVV10 released this share of a whole cycle's measured heat, which includes the film's condensation: 72% for Al₂O₃. RPBE has no dispersion term, so can put a state that dispersion binds, as it does a large adsorbed molecule, far too high. The methods' agreement is therefore also counted without it. A value “on a cluster” is a hybrid's on the slab, corrected to the named method on a cluster that is cut from it, and so isn't independent of that hybrid's."], "members": [{"member": "amorphous SiO₂ with 4.1 OH per nm²", "note": "Its own record lists a doubt. It lies at whichever site of one amorphous patch its own search chose, so a difference from another member can be that of their sites.", "r²SCAN+rVV10": 1.8, "CCSD(T) on a cluster": 2.09, "HSE06-D3(BJ)": 1.93, "rev-vdW-DF2": 1.69, "RPBE": 1.69, "ωB97M-V": 2.0}, {"member": "α-cristobalite SiO₂(101) with 4.9 single silanols per nm²", "r²SCAN+rVV10": 1.92, "CCSD(T) on a cluster": 2.16, "HSE06-D3(BJ)": 2.04, "rev-vdW-DF2": 1.91, "RPBE": 2.09, "ωB97M-V": 2.1}], "agreement": {"margin": 0.03, "all methods but CCSD(T) on a cluster and RPBE": {"on_each_member's_sign": {"agree": 2, "disagree": 0}, "on_each_pair's_order": {"agree": 1, "disagree": 0}}, "all methods": {"on_each_member's_sign": {"agree": 2, "disagree": 0}, "on_each_pair's_order": {"agree": 1, "disagree": 0}}, "HSE06-D3(BJ) against r²SCAN+rVV10": {"on_each_member's_sign": {"agree": 2, "disagree": 0}, "on_each_pair's_order": {"agree": 1, "disagree": 0}, "mean_difference": 0.125, "mean_absolute_difference_as_percent_of_the_mean_size": 6.7, "mean_absolute_difference_in_changes_between_members_as_percent_of_their_mean_size": 8.3}, "rev-vdW-DF2 against r²SCAN+rVV10": {"on_each_member's_sign": {"agree": 2, "disagree": 0}, "on_each_pair's_order": {"agree": 1, "disagree": 0}, "mean_difference": -0.06, "mean_absolute_difference_as_percent_of_the_mean_size": 3.2, "mean_absolute_difference_in_changes_between_members_as_percent_of_their_mean_size": 83.3}, "ωB97M-V against r²SCAN+rVV10": {"on_each_member's_sign": {"agree": 2, "disagree": 0}, "on_each_pair's_order": {"agree": 1, "disagree": 0}, "mean_difference": 0.19, "mean_absolute_difference_as_percent_of_the_mean_size": 10.2, "mean_absolute_difference_in_changes_between_members_as_percent_of_their_mean_size": 16.7}, "CCSD(T) on a cluster against r²SCAN+rVV10": {"on_each_member's_sign": {"agree": 2, "disagree": 0}, "on_each_pair's_order": {"agree": 1, "disagree": 0}, "mean_difference": 0.265, "mean_absolute_difference_as_percent_of_the_mean_size": 14.2, "mean_absolute_difference_in_changes_between_members_as_percent_of_their_mean_size": 41.7}, "RPBE against r²SCAN+rVV10": {"on_each_member's_sign": {"agree": 2, "disagree": 0}, "on_each_pair's_order": {"agree": 1, "disagree": 0}, "mean_difference": 0.03, "mean_absolute_difference_as_percent_of_the_mean_size": 7.5, "mean_absolute_difference_in_changes_between_members_as_percent_of_their_mean_size": 233.3}}}, {"quantity": "the saddle's energy from the gas, in eV", "methods_and_checks": ["Plane-wave PAW DFT on slabs in the DFT code, with no zero-point terms. A learned potential proposed the structures, r²SCAN+rVV10 converged them, and any other method is a single point on those. This sort of step missed our check against measurements. Against 4 measured apparent activation energies, of silanes with silica's OH and of water with Al–CH₃, with zero-point terms added, r²SCAN+rVV10 was off by 0.27 eV on average (31% of their mean size), and too low in 2. On the same structures the error was 0.26 eV (30%) in HSE06-D3(BJ), 0.28 eV (33%) in rev-vdW-DF2, 0.48 eV (56%) in RPBE. Of 5 differences over 0.3 eV between those cases, r²SCAN+rVV10 had the right sign in 3, and was off by 0.45 eV (55%) on average. One reference was measured in supercritical CO₂, and one is our slope through two measured rates. No barrier of a metal precursor, or on a nitride, was checked. As a rough test of energies, one molecule's ligand exchanges in r²SCAN+rVV10 released this share of a whole cycle's measured heat, which includes the film's condensation: 72% for Al₂O₃. RPBE has no dispersion term, so can put a state that dispersion binds, as it does a large adsorbed molecule, far too high. The methods' agreement is therefore also counted without it. A value “on a cluster” is a hybrid's on the slab, corrected to the named method on a cluster that is cut from it, and so isn't independent of that hybrid's."], "members": [{"member": "amorphous SiO₂ with 4.1 OH per nm²", "note": "Its own record lists a doubt. It lies at whichever site of one amorphous patch its own search chose, so a difference from another member can be that of their sites.", "r²SCAN+rVV10": 0.78, "CCSD(T) on a cluster": 1.04, "HSE06-D3(BJ)": 0.82, "rev-vdW-DF2": 0.73, "RPBE": 1.69, "ωB97M-V": 0.94}, {"member": "α-cristobalite SiO₂(101) with 4.9 single silanols per nm²", "r²SCAN+rVV10": 1.12, "CCSD(T) on a cluster": 1.35, "HSE06-D3(BJ)": 1.18, "rev-vdW-DF2": 1.16, "RPBE": 2.1, "ωB97M-V": 1.29}], "agreement": {"margin": 0.03, "all methods but CCSD(T) on a cluster and RPBE": {"on_each_member's_sign": {"agree": 2, "disagree": 0}, "on_each_pair's_order": {"agree": 1, "disagree": 0}}, "all methods": {"on_each_member's_sign": {"agree": 2, "disagree": 0}, "on_each_pair's_order": {"agree": 1, "disagree": 0}}, "HSE06-D3(BJ) against r²SCAN+rVV10": {"on_each_member's_sign": {"agree": 2, "disagree": 0}, "on_each_pair's_order": {"agree": 1, "disagree": 0}, "mean_difference": 0.05, "mean_absolute_difference_as_percent_of_the_mean_size": 5.3, "mean_absolute_difference_in_changes_between_members_as_percent_of_their_mean_size": 5.9}, "rev-vdW-DF2 against r²SCAN+rVV10": {"on_each_member's_sign": {"agree": 2, "disagree": 0}, "on_each_pair's_order": {"agree": 1, "disagree": 0}, "mean_difference": -0.005, "mean_absolute_difference_as_percent_of_the_mean_size": 4.7, "mean_absolute_difference_in_changes_between_members_as_percent_of_their_mean_size": 26.5}, "ωB97M-V against r²SCAN+rVV10": {"on_each_member's_sign": {"agree": 2, "disagree": 0}, "on_each_pair's_order": {"agree": 1, "disagree": 0}, "mean_difference": 0.165, "mean_absolute_difference_as_percent_of_the_mean_size": 17.4, "mean_absolute_difference_in_changes_between_members_as_percent_of_their_mean_size": 2.9}, "CCSD(T) on a cluster against r²SCAN+rVV10": {"on_each_member's_sign": {"agree": 2, "disagree": 0}, "on_each_pair's_order": {"agree": 1, "disagree": 0}, "mean_difference": 0.245, "mean_absolute_difference_as_percent_of_the_mean_size": 25.8, "mean_absolute_difference_in_changes_between_members_as_percent_of_their_mean_size": 8.8}, "RPBE against r²SCAN+rVV10": {"on_each_member's_sign": {"agree": 2, "disagree": 0}, "on_each_pair's_order": {"agree": 1, "disagree": 0}, "mean_difference": 0.945, "mean_absolute_difference_as_percent_of_the_mean_size": 99.5, "mean_absolute_difference_in_changes_between_members_as_percent_of_their_mean_size": 20.6}}}, {"quantity": "the adsorption energy, in eV", "methods_and_checks": ["Plane-wave PAW DFT on slabs in the DFT code, with no zero-point terms. A learned potential proposed the structures, r²SCAN+rVV10 converged them, and any other method is a single point on those. This sort of step missed our check against measurements. Against 4 measured apparent activation energies, of silanes with silica's OH and of water with Al–CH₃, with zero-point terms added, r²SCAN+rVV10 was off by 0.27 eV on average (31% of their mean size), and too low in 2. On the same structures the error was 0.26 eV (30%) in HSE06-D3(BJ), 0.28 eV (33%) in rev-vdW-DF2, 0.48 eV (56%) in RPBE. Of 5 differences over 0.3 eV between those cases, r²SCAN+rVV10 had the right sign in 3, and was off by 0.45 eV (55%) on average. One reference was measured in supercritical CO₂, and one is our slope through two measured rates. No barrier of a metal precursor, or on a nitride, was checked. As a rough test of energies, one molecule's ligand exchanges in r²SCAN+rVV10 released this share of a whole cycle's measured heat, which includes the film's condensation: 72% for Al₂O₃. RPBE has no dispersion term, so can put a state that dispersion binds, as it does a large adsorbed molecule, far too high. The methods' agreement is therefore also counted without it. A value “on a cluster” is a hybrid's on the slab, corrected to the named method on a cluster that is cut from it, and so isn't independent of that hybrid's."], "members": [{"member": "amorphous SiO₂ with 4.1 OH per nm²", "note": "Its own record lists a doubt. It lies at whichever site of one amorphous patch its own search chose, so a difference from another member can be that of their sites.", "r²SCAN+rVV10": -1.02, "CCSD(T) on a cluster": -1.05, "HSE06-D3(BJ)": -1.11, "rev-vdW-DF2": -0.96, "RPBE": 0.14, "ωB97M-V": -1.05}, {"member": "α-cristobalite SiO₂(101) with 4.9 single silanols per nm²", "r²SCAN+rVV10": -0.81, "CCSD(T) on a cluster": -0.81, "HSE06-D3(BJ)": -0.86, "rev-vdW-DF2": -0.75, "RPBE": 0.01, "ωB97M-V": -0.81}], "agreement": {"margin": 0.03, "all methods but CCSD(T) on a cluster and RPBE": {"on_each_member's_sign": {"agree": 2, "disagree": 0}, "on_each_pair's_order": {"agree": 1, "disagree": 0}}, "all methods": {"on_each_member's_sign": {"agree": 0, "disagree": 1, "too_close_to_tell": 1}, "on_each_pair's_order": {"agree": 0, "disagree": 1}}, "HSE06-D3(BJ) against r²SCAN+rVV10": {"on_each_member's_sign": {"agree": 2, "disagree": 0}, "on_each_pair's_order": {"agree": 1, "disagree": 0}, "mean_difference": -0.07, "mean_absolute_difference_as_percent_of_the_mean_size": 7.7, "mean_absolute_difference_in_changes_between_members_as_percent_of_their_mean_size": 19.0}, "rev-vdW-DF2 against r²SCAN+rVV10": {"on_each_member's_sign": {"agree": 2, "disagree": 0}, "on_each_pair's_order": {"agree": 1, "disagree": 0}, "mean_difference": 0.06, "mean_absolute_difference_as_percent_of_the_mean_size": 6.6, "mean_absolute_difference_in_changes_between_members_as_percent_of_their_mean_size": 0.0}, "ωB97M-V against r²SCAN+rVV10": {"on_each_member's_sign": {"agree": 2, "disagree": 0}, "on_each_pair's_order": {"agree": 1, "disagree": 0}, "mean_difference": -0.015, "mean_absolute_difference_as_percent_of_the_mean_size": 1.6, "mean_absolute_difference_in_changes_between_members_as_percent_of_their_mean_size": 14.3}, "CCSD(T) on a cluster against r²SCAN+rVV10": {"on_each_member's_sign": {"agree": 2, "disagree": 0}, "on_each_pair's_order": {"agree": 1, "disagree": 0}, "mean_difference": -0.015, "mean_absolute_difference_as_percent_of_the_mean_size": 1.6, "mean_absolute_difference_in_changes_between_members_as_percent_of_their_mean_size": 14.3}, "RPBE against r²SCAN+rVV10": {"on_each_member's_sign": {"agree": 0, "disagree": 1, "too_close_to_tell": 1}, "on_each_pair's_order": {"agree": 0, "disagree": 1}, "mean_difference": 0.99, "mean_absolute_difference_as_percent_of_the_mean_size": 108.2, "mean_absolute_difference_in_changes_between_members_as_percent_of_their_mean_size": 161.9}}}, {"quantity": "the reaction energy, in eV", "methods_and_checks": ["Plane-wave PAW DFT on slabs in the DFT code, with no zero-point terms. A learned potential proposed the structures, r²SCAN+rVV10 converged them, and any other method is a single point on those. This sort of step missed our check against measurements. Against 4 measured apparent activation energies, of silanes with silica's OH and of water with Al–CH₃, with zero-point terms added, r²SCAN+rVV10 was off by 0.27 eV on average (31% of their mean size), and too low in 2. On the same structures the error was 0.26 eV (30%) in HSE06-D3(BJ), 0.28 eV (33%) in rev-vdW-DF2, 0.48 eV (56%) in RPBE. Of 5 differences over 0.3 eV between those cases, r²SCAN+rVV10 had the right sign in 3, and was off by 0.45 eV (55%) on average. One reference was measured in supercritical CO₂, and one is our slope through two measured rates. No barrier of a metal precursor, or on a nitride, was checked. As a rough test of energies, one molecule's ligand exchanges in r²SCAN+rVV10 released this share of a whole cycle's measured heat, which includes the film's condensation: 72% for Al₂O₃. RPBE has no dispersion term, so can put a state that dispersion binds, as it does a large adsorbed molecule, far too high. The methods' agreement is therefore also counted without it. A value “on a cluster” is a hybrid's on the slab, corrected to the named method on a cluster that is cut from it, and so isn't independent of that hybrid's."], "members": [{"member": "amorphous SiO₂ with 4.1 OH per nm²", "note": "Its own record lists a doubt. It lies at whichever site of one amorphous patch its own search chose, so a difference from another member can be that of their sites.", "r²SCAN+rVV10": -2.09, "HSE06-D3(BJ)": -2.1, "rev-vdW-DF2": -2.01, "RPBE": -1.39, "ωB97M-V": -2.07}, {"member": "α-cristobalite SiO₂(101) with 4.9 single silanols per nm²", "r²SCAN+rVV10": -1.9, "CCSD(T) on a cluster": -1.91, "HSE06-D3(BJ)": -1.89, "rev-vdW-DF2": -1.77, "RPBE": -1.27, "ωB97M-V": -1.87}], "agreement": {"margin": 0.03, "all methods but RPBE and CCSD(T) on a cluster": {"on_each_member's_sign": {"agree": 2, "disagree": 0}, "on_each_pair's_order": {"agree": 1, "disagree": 0}}, "all methods": {"on_each_member's_sign": {"agree": 2, "disagree": 0}, "on_each_pair's_order": {"agree": 1, "disagree": 0}}, "HSE06-D3(BJ) against r²SCAN+rVV10": {"on_each_member's_sign": {"agree": 2, "disagree": 0}, "on_each_pair's_order": {"agree": 1, "disagree": 0}, "mean_difference": 0.0, "mean_absolute_difference_as_percent_of_the_mean_size": 0.5, "mean_absolute_difference_in_changes_between_members_as_percent_of_their_mean_size": 10.5}, "rev-vdW-DF2 against r²SCAN+rVV10": {"on_each_member's_sign": {"agree": 2, "disagree": 0}, "on_each_pair's_order": {"agree": 1, "disagree": 0}, "mean_difference": 0.105, "mean_absolute_difference_as_percent_of_the_mean_size": 5.3, "mean_absolute_difference_in_changes_between_members_as_percent_of_their_mean_size": 26.3}, "ωB97M-V against r²SCAN+rVV10": {"on_each_member's_sign": {"agree": 2, "disagree": 0}, "on_each_pair's_order": {"agree": 1, "disagree": 0}, "mean_difference": 0.025, "mean_absolute_difference_as_percent_of_the_mean_size": 1.3, "mean_absolute_difference_in_changes_between_members_as_percent_of_their_mean_size": 5.3}, "RPBE against r²SCAN+rVV10": {"on_each_member's_sign": {"agree": 2, "disagree": 0}, "on_each_pair's_order": {"agree": 1, "disagree": 0}, "mean_difference": 0.665, "mean_absolute_difference_as_percent_of_the_mean_size": 33.3, "mean_absolute_difference_in_changes_between_members_as_percent_of_their_mean_size": 36.8}}}]}